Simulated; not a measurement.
{"formula": "Pd4Pt3Cu", "space_group": "C2/m", "property": "electric field gradients and quadrupole couplings", "method": {"name": "r²SCAN", "program": "our DFT code", "known_error": "These runs use our DFT code's usual PAW data, as the ground state did."}, "notes": ["The gradients are for atoms at rest. Vzz is the tensor's principal value of largest size. A coupling is the size of eQVzz/h, for the isotope's tabulated quadrupole moment Q (Stone, IAEA, INDC(NDS)-0833, 2021). A site's number counts its element's sites in the structure's order.", "Spin–orbit coupling is left out, which can move the gradients at and beside Pt. In our tests it moved some heavy elements' by next to nothing, and Bi's in Bi₂Se₃ by over half.", "The gradients are those of the magnetic state, whose order, uneven filling of the orbitals or slight distortion can give a site a gradient or an asymmetry that the structure's symmetry forbids. Where it makes a site's atoms differ, the largest is given. An NQR line leaves out the hyperfine field of that order, which would split it."], "caution": "Some of these results are doubtful; see the notes after them.", "values": {"sites": {"Pd1": {"Vzz_1e21_V_per_m2": -1.42, "asymmetry": 0.72, "isotope": "105Pd", "quadrupole_coupling_size_MHz": 22.6, "highest_NQR_line_MHz": 6.27}, "Pd2": {"Vzz_1e21_V_per_m2": 1.13, "asymmetry": 0.28, "isotope": "105Pd", "quadrupole_coupling_size_MHz": 18.1, "highest_NQR_line_MHz": 5.34}, "Pt1": {"Vzz_1e21_V_per_m2": -2.12, "asymmetry": 0.88, "Vzz_axis": "towards a neighbouring Pd"}, "Pt2": {"Vzz_1e21_V_per_m2": -0.66, "asymmetry": 0.21, "Vzz_axis": "along a"}, "Cu": {"Vzz_1e21_V_per_m2": 0.49, "asymmetry": 0.55, "isotope": "63Cu", "quadrupole_coupling_size_MHz": 2.63, "highest_NQR_line_MHz": 1.38}}}, "structure": {"cell": {"a": 8.706, "b": 3.88, "c": 7.785, "beta": 116.62}, "sites": [["Pd", "4i", 0.246, 0, 0.8686], ["Pd", "4i", 0.2532, 0, 0.3802], ["Pt", "2a", 0, 0, 0], ["Pt", "4i", 0.4996, 0, 0.7474], ["Cu", "2c", 0, 0, 0.5]], "relaxed_in": "r²SCAN", "starting_structure": "a calculated one from the Alexandria database"}, "ground_state": {"method": "r²SCAN", "program": "our DFT code", "energy_above_hull_meV_per_atom": 29, "magnetic_order": "ferromagnetic", "kind_of_order_is_decided_in_this_method": false}, "notes_on_the_results": {"notes": ["By Löwdin's projections in our DFT code, Pt1's d orbitals hold 8.97 electrons, and dxy + dx²−y² − (dxz + dyz)/2 − dz² is −0.04, with z along the axis of Vzz; Pt2's d orbitals hold 9.01 electrons, and dxy + dx²−y² − (dxz + dyz)/2 − dz² is 0.00, with z along the axis of Vzz. These counts move charge from anions to cations, so they compare only between sites with like neighbours, and to about 0.03 electron. A positive imbalance makes Vzz more positive, but uneven p orbitals, which aren't counted, often outweigh it.", "The gradient at Pd1, Pd2, Pt1 and Pt2 is what is left of large parts that cancel. In our repeats of gradients over 0.3 × 10²¹ V/m² that passed our other checks, our DFT code's and VASP's sizes differed by over a quarter at 3 of 36 sites of Pd.", "At Pd1, Pd2 and Cu, a coarser mesh of k-points may change the gradient by up to a quarter, or by 0.04 × 10²¹ V/m² where it is small.", "We haven't compared a gradient at Pt1 and Pt2 with measurement, so the known error doesn't cover it.", "Where the asymmetry is near 1, Vzz's sign and axis say little.", "The remaining notes are on the crystal's structure and ground state.", "The magnetic order is undecided, since the lowest states are too close to rank with confidence. DFT often gives a metal weak moments that the real one lacks, so this one's may not be real.", "The moments vanish in a run with spin–orbit coupling, so the magnetic order that is given may exist only without it."]}, "run_times": {"this_property": ["Our DFT code, r²SCAN single point with electric field gradients (8 atoms, 3,600 k-points, spin-polarised): 3.6 min on 16 vCPUs (Intel Xeon).", "Our DFT code, r²SCAN single point with electric field gradients on a coarser k-mesh as a check (8 atoms, 1,728 k-points, spin-polarised): 80 s on 16 vCPUs (Intel Xeon).", "Our DFT code, r²SCAN single point (8 atoms, 810 k-points, spin-polarised): 61 s on 16 vCPUs (AMD EPYC).", "Together these used 95 vCPU-minutes."]}}